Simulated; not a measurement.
{"formula": "BiTaO4", "space_group": "Pnna", "property": "point defect", "of": {"defect": "interstitial Bi"}, "method": {"name": "HSE06 supercell at one k-point, with the atoms held where r²SCAN left them after a search in PBEsol, and corrected for its size", "program": "VASP 6.6.1, with our DFT code for the band gap and the permittivities, and pydefect 0.10.1 for the correction", "known_error": "This sort of defect wasn't checked systematically, but donors' levels deeper than 0.1 eV were 0.3 eV from measured ones on average, and anion vacancies' 0.5 eV."}, "notes": ["Charges from +5 to +1 were calculated, in a supercell of 96 atoms whose images lie 11.3 Å apart. There, at one mean-value k-point, away from Γ, VASP relaxed 19 defect structures with PBEsol, and then, with r²SCAN, the best at each charge that the defect held. A relaxation stops, often at its first step in the second functional, once it is predicted to gain under 4 meV more in the first or 8 meV in the second, and that gain is counted. One that runs out of steps may have up to 50 meV left. The size correction (after Kumagai and Oba) uses a static permittivity of 30 to 112 by axis.", "Each charge's spin was chosen at a k-point that splits degenerate levels, and in PBEsol unless another came close there, so a higher one may be the true one. Only its likeliest places were calculated, so a lower one may have been missed. Only the nearest neighbours are listed, so longer bonds may be left out.", "The remaining notes are on the crystal's structure and ground state.", "With spin–orbit coupling a gap in r²SCAN is usually too narrow, so it needn't be nearer the real one than the gap without."], "caution": "Some of these results are doubtful; see the notes after them.", "structure": {"cell": {"a": 5.66, "b": 11.801, "c": 4.985}, "sites": [["Bi", "4c", 0.25, 0, 0.2209], ["Ta", "4d", 0.6361, 0.25, 0.25], ["O", "8e", 0.0849, 0.0977, 0.9123], ["O", "8e", 0.1435, 0.6959, 0.0058]], "relaxed_in": "r²SCAN", "starting_structure": "a measured one from the Crystallography Open Database"}, "values": {"host_band_gap_eV": 4.45, "stable_charges": null, "transition_levels": [{"charges": "+5/+4", "above_valence_band_eV": 0.67, "below_conduction_band_eV": 3.79}, {"charges": "+4/+3", "above_valence_band_eV": 0.74, "below_conduction_band_eV": 3.71}, {"charges": "+3/+1", "above_valence_band_eV": 3.02, "below_conduction_band_eV": 1.43}, {"charges": "+1/0", "above_valence_band_eV": null, "below_conduction_band_eV": null}]}, "ground_state": {"method": "r²SCAN", "program": "our DFT code", "energy_above_hull_meV_per_atom": 0, "magnetic_order": "none"}, "notes_on_the_results": {"notes": ["VASP then ran HSE06 on five of the defect's structures and on the perfect cell, with the atoms held. Those are the states that were stable in r²SCAN or might become so, and the hybrid hasn't tested any other charge. The valence-band top is the perfect cell's highest level, moved by r²SCAN's step from its k-point to the true top, and the gap of 4.5 eV is HSE06's by our DFT code. These values leave out spin–orbit coupling, which narrows the ground state's gap by 0.27 eV.", "The study in r²SCAN has these doubts. No charge more negative than +1 was calculated. The defect may rearrange again to take more carriers, so which of those are stable isn't known. The hybrid ran only on its structures, so a level beside a charge of 0 isn't settled here either.", "As the Fermi level rises through the gap, the defect's charge seems to go from +5 to +4, then +3, then +1, then 0. (+5/+4) lies 0.67 eV above the valence-band top and 3.79 eV below the conduction-band bottom. (+4/+3) lies 0.74 eV above the valence-band top and 3.71 eV below the conduction-band bottom. (+3/+1) lies 3.02 eV above the valence-band top and 1.43 eV below the conduction-band bottom. It takes more than one electron at once (negative U), and there the charge +2 lies 0.19 eV higher. (+1/0) isn't settled: at a charge of 0, its electron might trap itself in so polar a crystal, and no distortion that would trap it was calculated. It isn't known whether the defect can turn negative.", "Counting from the valence-band top, the study from r²SCAN's energies, in the same gap, has (+5/+4) at 0.78 eV; (+4/+3) at 0.92 eV; (+3/+1) at 3.01 eV; (+1/0) not settled. Not all of that study's levels are settled.", "At a charge of +3, it has 5 O at 2.08 to 2.46 Å, and one Bi atom has moved 1.5 Å away from it. At a charge of +4, with one unpaired electron and 68% of the atoms' spin on three O and one Bi, it has 5 O at 2.12 to 2.35 Å, and one Bi atom has moved 1.2 Å away from it. At a charge of +1, it has 3 O at 2.16 to 2.53 Å, and one Bi atom has moved 1.5 Å away from it. At a charge of +5, it has 5 O at 2.04 to 2.23 Å, and one Bi atom has moved 1.1 Å away from it.", "At a charge of +5 the correction for the cell's size is 1.6 eV. It takes the charge as a point, and hasn't been tested here at so high a charge, so what rests on that state is less sure than usual.", "The charge +4 is stable by only 0.03 eV, which is within this method's error, so it may not be stable at all. In such a compound of Bi and Ta, HSE06's gap may be too wide as well as too narrow, and the levels' depths err with it.", "The remaining notes are on the crystal's structure and ground state.", "Without spin–orbit coupling, a wide gap in r²SCAN of an oxide of Bi is typically within about 10% of the measured edge of absorption."]}, "run_times": {"this_property": ["Our DFT code, r²SCAN single point (24 atoms, 24 k-points): 12 s on 4 vCPUs (AMD EPYC).", "Our DFT code, HSE06 single point with band energies (24 atoms, 18 k-points, bands at 3 k-points): 68 s on 16 vCPUs (AMD EPYC).", "Our DFT code, r²SCAN single point with band energies (24 atoms, 64 k-points, bands at 4 k-points): 22 s on 4 vCPUs (AMD EPYC).", "Our DFT code, r²SCAN DFPT Γ-point phonons, permittivity and Born charges with their ground state (24 atoms, 24 k-points, further k-points of its own for the field's response): 68 s on 16 vCPUs (AMD EPYC).", "Our DFT code, r²SCAN DFPT Γ-point phonons with their ground state (24 atoms, 120 k-points): 2.3 min on 16 vCPUs (AMD EPYC).", "pydefect, finite-size charge corrections, 29 runs: 2 to 4 s each on 4 vCPUs, summing to 72 s.", "Its runs, timed or not, include those on the perfect crystal, and the semilocal search for the defect's structures."]}}